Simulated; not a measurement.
{"formula": "NbFeSi", "space_group": "Cmcm", "property": "magnetic ground state among collinear orders", "method": {"name": "r²SCAN", "program": "dft", "known_error": "On metals of V to Ni other than oxides and halides in our tests, it told rightly whether a magnet has a net moment or is an antiferromagnet in 82 of 96, made strong magnets' net moments 14% too large on average, and gave moments to 13 of 22 that have no magnetic order. Its competing phases and elements may have used any of our builds. Put on one zero, their energies agreed within 0.13 meV per atom in nine of ten, but about one magnetic run in fifty ended in another state."}, "notes": ["The moments are spins alone, and a site's is that within a sphere whose radius is about 0.4 of its atom's shortest bond.", "r²SCAN puts the magnetic metals Cr, Fe and Co too low in energy beside many of their compounds, so one that has been made can seem unstable, most of all where that element is among its competing phases.", "Plain r²SCAN's moments in the antiferromagnetic metals that we tested were about right where the measured ones are large, but 1 to 2 μB too high where those are about 2 μB or less. Plain r²SCAN also gives moments, small or large, to many metals that have no magnetic order."], "caution": "Some of these results are doubtful; see the notes after them.", "structure": {"cell": {"a": 3.631, "b": 9.199, "c": 5.003}, "sites": [["Nb", "4c", 0, 0.2971, 0.25], ["Fe", "4a", 0, 0, 0], ["Si", "4c", 0, 0.5949, 0.25]], "relaxed_in": "r²SCAN", "starting_structure": "a calculated one from the Materials Project"}, "values": {"magnetic_order": "antiferromagnetic", "kind_of_order_is_decided_in_this_method": true, "net_moment_μB_per_formula_unit": 0.0, "site_moments_μB": {"Fe": [2.35, -2.35]}, "list_of_orders": [{"order": "the ground state's order (spins opposed in none of the Fe–Fe pairs at 2.50 Å, all at 3.63 Å and half at 4.94 Å)", "energy_meV_per_magnetic_atom": -62}, {"order": "spins opposed in none of the Fe–Fe pairs at 2.50 Å, none at 3.63 Å and all at 4.94 Å", "energy_meV_per_magnetic_atom": -6.9}, {"order": "parallel spins", "energy_meV_per_magnetic_atom": 0}, {"order": "spins opposed in half of the Fe–Fe pairs at 2.50 Å, all at 3.63 Å and half at 4.94 Å", "energy_meV_per_magnetic_atom": 37}, {"order": "spins opposed in all of the Fe–Fe pairs at 2.50 Å, none at 3.63 Å and none at 4.94 Å", "energy_meV_per_magnetic_atom": 90}]}, "ground_state": {"method": "r²SCAN", "program": "dft", "energy_above_hull_meV_per_atom": 56}, "notes_on_the_results": {"notes": ["By their coarse meshes of k-points, the list's energies can be several meV off.", "The crystal lies 56 meV per atom above another structure of this formula, one from the Materials Project in space group Pnma.", "Spins are parallel out to 2.50 Å, and opposed in all of the Fe–Fe pairs at 3.63 Å and in all at 4.41 Å. The spins form alternating (110) layers, 3.4 Å apart.", "This is the lowest state found from 22 collinear starts. The list's distances and energies, per Fe, are from rougher runs with fewer k-points, on one structure close to the final one. With the two compared states relaxed and with the full k-points, this state lies 61 meV per Fe below parallel spins. The list leaves out further states, from +131 up."]}}